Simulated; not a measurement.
{"formula": "AgZr2TeO8", "space_group": "C2/m", "property": "a calculation that gave no result", "of": {"calculation": "magnetocrystalline anisotropy", "settings": {"functional": "r2SCAN", "self-consistent": false}}, "method": {"name": "magnetocrystalline anisotropy, for the crystal as relaxed in r²SCAN", "program": "dft"}, "notes": ["The remaining notes are on the crystal's structure and ground state.", "r²SCAN can choose the wrong magnetic order, or give one to a crystal that really has none."], "caution": "The crystal's structure or ground state is in some doubt; see the notes after the results.", "structure": {"cell": {"a": 6.75, "b": 6.682, "c": 6.663, "beta": 91.51}, "sites": [["Ag", "2a", 0, 0, 0], ["Zr", "4i", 0.4961, 0, 0.2448], ["Te", "2c", 0, 0, 0.5], ["O", "4g", 0, 0.3131, 0], ["O", "4h", 0, 0.2904, 0.5], ["O", "4i", 0.1881, 0, 0.2861], ["O", "4i", 0.2029, 0, 0.7029]], "relaxed_in": "r²SCAN", "starting_structure": "a calculated one from the Alexandria database"}, "ground_state": {"method": "r²SCAN", "program": "dft", "energy_above_hull_meV_per_atom": 38, "magnetic_order": "antiferromagnetic"}, "notes_on_the_results": {"notes": ["The anisotropy is not settled, since second variation couldn't be solved, and self-consistent runs alone aren't made for an order of so low a symmetry. The finest k-mesh has 54 points, with a smearing of 0.05 eV.", "The remaining notes are on the crystal's structure and ground state.", "Without a U, the gap in r²SCAN of a compound with moments on an open d shell can be several times too narrow."]}, "run_times": {"this_calculation": ["r²SCAN single point with force-theorem magnetic anisotropy, stopped by an error (24 atoms, 54 k-points, spin-polarised): 62 s on 16 vCPUs (AMD EPYC).", "r²SCAN single point (24 atoms, 54 k-points, spin-polarised): 26 s on 16 vCPUs (AMD EPYC).", "pymatgen, Ewald sums of magnetic dipoles: 1 s on 4 vCPUs (AMD EPYC).", "Together these used 24 vCPU-minutes."]}}